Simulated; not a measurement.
{"material": "amorphous SiO₂/largely crystalline HfO₂ with an oxide layer of 75% Ba and 25% Ga", "family": "dipole layers between amorphous silica and largely crystalline hafnia", "design": {"dopant": "Ba", "codopant": "Ga", "share": 25}, "added_cations_1e14_per_cm2": {"Ba": 5.44, "Ga": 1.81}, "method": "Learned potentials made this structure. NEP89 quenched the two films, and PET-MAD relaxed them, and then, with every mass set to 25 u, melted the middle of the stack at 5000 K, held it at 3200 K for 4.5 ps, cooled it to 1400 K in 9 ps and then to 100 K, and relaxed it. r²SCAN at 500 eV (PAW, Γ point, dipole correction) then relaxed it for up to 12 steps, towards 0.12 eV/Å. Atoms tagged 0 stayed where the potentials put them, and those tagged 2 moved as one body. The undoped stacks' and crystalline oxides' values were calculated beforehand in the DFT code, with the same PAW files. A threshold shift is the vacuum step of a blank, which is the same stack with a layer of HfO₂, less this stack's.", "check_against_measurements": "This method missed its check: for six elements, differences between mean shifts were 0.32 V off, where 0.25 was allowed and predicting no change gives 0.44. That supports a large change's direction, and not its size. The other quantities are unchecked. No measured shift was compared for Ba. No measured shift was compared for Ga.", "limits": "There is no silicon channel, gate metal or fixed charge, and the layer was put at the interface by hand. The potentials have no explicit long-range electrostatics. PET-MAD's energies favour large dipoles more than r²SCAN's do, so it probably exaggerates differences between layers. The slab's free faces can set its gap. The melt's height is fixed by an assumed volume for each oxide, which the added thickness mostly repeats.", "note": "This is one small glass. Its step scatters from glass to glass by 0.6 to 1.2 V, depending on the layer, so only the mean of many is a prediction. A state's shares are as the DFT code divides it among the atoms, and another division would give other shares.", "zero_of_the_shifts": "The blank only adds HfO₂ to HfO₂, which should shift nothing, yet its vacuum step lies 0.26 ± 0.05 V from that of the stack with no layer, for an unknown cause. So the zero of these shifts is unsure by about that much, and those from the blank were mostly more negative than the measured ones.", "threshold_shift_of_all_cells_V": {"mean": -0.986, "standard_error": 0.088, "cells": 128, "mean_from_the_stack_with_no_layer": -0.721}, "r2SCAN": {"vacuum_step_hafnia_less_silica_eV": 0.421, "slab_gap_eV": 3.604, "highest_filled_state_shares": {"Si": 0.0, "O": 0.94, "Hf": 0.03, "Ba": 0.02, "Ga": 0.01}, "lowest_empty_state_shares": {"Si": 0.18, "O": 0.72, "Hf": 0.01, "Ba": 0.09, "Ga": 0.01}, "threshold_shift_V": -2.115, "largest_force_left_eV_per_angstrom": 0.098, "dopants": {"Ba": {"effective_coordination_number": 4.82, "oxygen_bond_angstrom": 2.671, "share_of_its_oxygens_on_Si": 0.57, "share_of_its_oxygens_on_Hf": 0.52}, "Ga": {"effective_coordination_number": 4.45, "oxygen_bond_angstrom": 1.893, "share_of_its_oxygens_on_Si": 0.22, "share_of_its_oxygens_on_Hf": 0.78}}, "Si_O_Si_bridges": 43, "oxygens_on_one_Si": 10, "O_O_bonds": 0}, "structure_from_the_learned_potentials": {"cell_angstrom": [10.5, 10.5, 30.0], "elements": "Si O O O O O Si O O O O O Si Si O Si O O O Si O O O Si O Si Si Si O O Si Si O Si Si Si O O O Si Si O Si O O Si O O O O O Si O Si O O O O Si O Si O Si O O O O O O O O O O O O O O O Hf Hf O O O O O Hf Hf Hf Hf O O O O O O O Hf O Hf Hf O Hf O Hf Hf O O O O O Hf O O O O O O Hf O O O Hf O O Hf Hf O Hf O O Hf O Hf Hf O Hf O O O O O O Hf Hf Ba Ga Ba O O Ba O O O O Ba O Ga Ba O O Ba", "tags": "11011111001111111000010010000111011000100000100000101010101000101110011111122212122121211121221121222221222111211212211212111112221221221112221111111111111111111", "positions_angstrom": [[10.073, 1.6, 11.95], [1.762, 7.618, 12.883], [5.498, 1.942, 8.039], [5.374, 7.863, 12.162], [5.882, 1.865, 11.648], [3.632, 7.925, 10.143], [2.559, 6.819, 9.68], [1.822, 1.78, 17.124], [8.62, 5.064, 6.939], [3.021, 6.167, 8.245], [3.452, 1.461, 12.829], [7.77, 3.708, 11.375], [4.932, 8.638, 10.802], [7.281, 2.391, 12.234], [3.892, 5.867, 13.032], [8.18, 6.404, 13.499], [5.928, 5.506, 11.239], [2.45, 4.68, 6.036], [6.457, 4.384, 8.268], [3.416, 8.642, 6.5], [3.221, 0.674, 7.678], [8.153, 5.721, 9.537], [1.993, 8.897, 7.296], [6.089, 3.212, 7.216], [0.117, 5.081, 17.286], [8.752, 9.887, 7.561], [2.376, 6.126, 6.73], [6.188, 8.374, 8.051], [5.011, 3.895, 6.213], [3.767, 1.705, 10.146], [2.305, 6.143, 12.574], [4.384, 1.216, 11.588], [9.232, 0.253, 6.261], [7.521, 5.236, 10.949], [1.526, 5.254, 18.087], [0.744, 7.982, 7.822], [3.233, 3.182, 8.031], [9.786, 8.64, 7.733], [1.101, 7.593, 9.381], [7.53, 5.58, 8.055], [8.826, 3.444, 6.84], [0.48, 1.343, 7.879], [0.002, 1.269, 6.319], [3.533, 9.895, 5.469], [2.272, 5.845, 10.936], [3.462, 3.5, 6.432], [7.404, 2.807, 6.369], [4.726, 8.61, 7.433], [8.807, 0.345, 8.88], [3.287, 2.171, 5.525], [7.916, 4.182, 16.349], [3.953, 1.818, 8.58], [0.305, 0.304, 12.514], [2.821, 0.724, 6.072], [1.373, 5.021, 13.327], [9.991, 2.781, 5.912], [7.274, 2.58, 13.817], [9.069, 2.975, 8.382], [5.398, 6.291, 12.576], [6.768, 6.92, 7.633], [9.789, 1.638, 8.939], [0.836, 6.633, 6.892], [10.489, 4.196, 13.765], [7.237, 9.408, 7.387], [4.595, 10.102, 11.315], [10.423, 1.83, 10.378], [2.716, 5.368, 17.038], [3.229, 7.18, 5.819], [1.272, 0.677, 5.558], [8.34, 6.326, 11.862], [8.447, 1.25, 11.992], [6.115, 8.562, 9.671], [1.248, 6.673, 18.988], [9.504, 5.355, 20.828], [9.171, 1.814, 20.868], [10.184, 5.363, 24.481], [2.127, 5.369, 24.521], [7.695, 3.621, 22.713], [2.636, 2.017, 19.024], [0.979, 0.114, 24.101], [9.427, 0.05, 18.767], [10.222, 3.613, 22.524], [2.128, 8.862, 24.521], [8.981, 7.566, 18.616], [4.929, 5.375, 24.462], [0.097, 0.136, 20.476], [3.56, 8.868, 22.986], [10.407, 3.522, 20.409], [2.305, 8.625, 18.917], [3.685, 8.948, 20.824], [4.93, 1.874, 24.464], [6.909, 0.376, 19.813], [10.221, 7.115, 22.525], [4.97, 7.12, 22.504], [4.132, 3.261, 18.595], [1.572, 4.006, 19.197], [8.812, 5.371, 23.009], [1.526, 8.96, 17.154], [8.812, 1.871, 23.008], [0.98, 7.116, 24.103], [7.698, 7.123, 22.713], [6.22, 0.123, 24.096], [4.929, 8.872, 24.46], [0.365, 0.397, 17.151], [0.981, 3.614, 24.103], [2.441, 0.115, 22.703], [4.969, 3.618, 22.508], [1.607, 0.125, 19.056], [8.966, 8.914, 20.88], [3.738, 5.375, 20.94], [6.222, 3.622, 24.096], [0.24, 3.494, 15.155], [4.233, 0.226, 18.518], [7.369, 5.373, 24.525], [3.974, 1.769, 20.774], [2.444, 3.618, 22.706], [10.185, 8.871, 24.48], [7.767, 9.115, 19.055], [6.558, 6.109, 13.734], [2.131, 1.864, 24.52], [6.817, 3.089, 20.13], [6.222, 7.122, 24.093], [3.94, 7.542, 18.62], [10.497, 10.025, 15.423], [4.814, 7.041, 20.332], [6.556, 2.899, 15.7], [0.952, 8.715, 20.476], [3.561, 1.867, 22.989], [7.372, 1.874, 24.531], [7.694, 0.124, 22.714], [5.041, 3.854, 20.229], [7.369, 8.874, 24.526], [3.56, 5.37, 22.988], [5.042, 10.462, 20.392], [2.441, 7.118, 22.701], [8.812, 8.873, 23.007], [9.436, 3.27, 18.718], [10.28, 3.062, 12.628], [1.198, 1.936, 20.582], [4.968, 0.121, 22.507], [10.189, 1.865, 24.477], [10.22, 0.111, 22.522], [10.082, 7.209, 20.266], [7.923, 1.974, 19.025], [10.089, 8.506, 11.619], [5.56, 0.371, 17.19], [8.114, 10.454, 14.828], [6.182, 8.542, 20.134], [5.35, 0.992, 15.489], [10.258, 7.341, 16.215], [6.591, 1.926, 17.535], [9.312, 1.668, 16.68], [6.848, 9.482, 17.272], [5.852, 5.598, 19.481], [2.912, 3.242, 15.256], [5.15, 4.122, 15.512], [9.61, 3.567, 16.75], [5.319, 6.07, 16.993], [9.26, 5.272, 13.964], [8.649, 7.843, 13.977], [2.328, 10.034, 14.091]]}, "structure_after_r2SCAN": {"cell_angstrom": [10.5, 10.5, 30.0], "elements": "Si O O O O O Si O O O O O Si Si O Si O O O Si O O O Si O Si Si Si O O Si Si O Si Si Si O O O Si Si O Si O O Si O O O O O Si O Si O O O O Si O Si O Si O O O O O O O O O O O O O O O Hf Hf O O O O O Hf Hf Hf Hf O O O O O O O Hf O Hf Hf O Hf O Hf Hf O O O O O Hf O O O O O O Hf O O O Hf O O Hf Hf O Hf O O Hf O Hf Hf O Hf O O O O O O Hf Hf Ba Ga Ba O O Ba O O O O Ba O Ga Ba O O Ba", "tags": "11011111001111111000010010000111011000100000100000101010101000101110011111122212122121211121221121222221222111211212211212111112221221221112221111111111111111111", "positions_angstrom": [[10.188, 1.588, 11.914], [1.937, 7.598, 12.857], [5.498, 1.942, 8.039], [5.41, 7.837, 12.14], [6.008, 1.857, 11.605], [3.64, 7.974, 10.123], [2.591, 6.834, 9.68], [2.357, 1.687, 17.114], [8.62, 5.064, 6.939], [3.021, 6.167, 8.245], [3.619, 1.521, 12.858], [7.883, 3.686, 11.32], [4.955, 8.642, 10.807], [7.421, 2.36, 12.194], [4.018, 5.813, 13.035], [8.343, 6.377, 13.508], [6.042, 5.492, 11.256], [2.45, 4.68, 6.036], [6.457, 4.384, 8.268], [3.416, 8.642, 6.5], [3.221, 0.674, 7.678], [8.184, 5.728, 9.516], [1.993, 8.897, 7.296], [6.089, 3.212, 7.216], [0.602, 4.98, 17.198], [8.752, 9.887, 7.561], [2.376, 6.126, 6.73], [6.188, 8.374, 8.051], [5.011, 3.895, 6.213], [3.83, 1.687, 10.149], [2.441, 6.11, 12.556], [4.501, 1.236, 11.588], [9.232, 0.253, 6.261], [7.631, 5.226, 10.956], [1.979, 5.17, 18.065], [0.744, 7.982, 7.822], [3.233, 3.182, 8.031], [9.786, 8.64, 7.733], [1.12, 7.584, 9.378], [7.53, 5.58, 8.055], [8.826, 3.444, 6.84], [0.48, 1.343, 7.879], [0.002, 1.269, 6.319], [3.533, 9.895, 5.469], [2.392, 5.826, 10.916], [3.462, 3.5, 6.432], [7.404, 2.807, 6.369], [4.726, 8.61, 7.433], [8.807, 0.345, 8.88], [3.287, 2.171, 5.525], [8.273, 4.041, 16.349], [3.953, 1.818, 8.58], [0.422, 0.318, 12.532], [2.821, 0.724, 6.072], [1.496, 5.001, 13.288], [9.991, 2.781, 5.912], [7.5, 2.561, 13.765], [9.069, 2.975, 8.382], [5.518, 6.276, 12.589], [6.768, 6.92, 7.633], [9.789, 1.638, 8.939], [0.836, 6.633, 6.892], [10.627, 4.148, 13.728], [7.237, 9.408, 7.387], [4.651, 10.103, 11.349], [10.522, 1.796, 10.333], [3.176, 5.294, 17.025], [3.229, 7.18, 5.819], [1.272, 0.677, 5.558], [8.469, 6.305, 11.861], [8.569, 1.218, 11.901], [6.123, 8.575, 9.662], [1.721, 6.578, 18.967], [10.064, 5.265, 20.866], [9.726, 1.72, 20.88], [10.766, 5.271, 24.52], [2.709, 5.277, 24.559], [8.278, 3.529, 22.751], [3.184, 1.948, 19.034], [1.561, 0.022, 24.14], [9.985, -0.056, 18.814], [10.804, 3.521, 22.562], [2.711, 8.77, 24.559], [9.5, 7.456, 18.675], [5.511, 5.283, 24.501], [0.665, 0.054, 20.518], [4.142, 8.776, 23.024], [10.924, 3.434, 20.434], [2.829, 8.526, 18.936], [4.229, 8.857, 20.848], [5.513, 1.782, 24.502], [7.45, 0.288, 19.86], [10.803, 7.023, 22.563], [5.552, 7.028, 22.542], [4.664, 3.219, 18.641], [2.049, 3.925, 19.164], [9.394, 5.279, 23.047], [1.997, 8.857, 17.182], [9.394, 1.779, 23.047], [1.562, 7.024, 24.141], [8.28, 7.031, 22.751], [6.802, 0.031, 24.134], [5.511, 8.78, 24.498], [0.897, 0.309, 17.211], [1.563, 3.522, 24.142], [3.023, 0.023, 22.741], [5.551, 3.526, 22.546], [2.166, 0.037, 19.067], [9.526, 8.826, 20.919], [4.283, 5.289, 20.975], [6.804, 3.53, 24.134], [0.434, 3.394, 15.072], [4.787, 0.122, 18.539], [7.951, 5.281, 24.564], [4.524, 1.684, 20.79], [3.026, 3.526, 22.744], [10.767, 8.779, 24.519], [8.317, 9.024, 19.138], [6.7, 6.146, 13.735], [2.713, 1.772, 24.559], [7.357, 2.998, 20.137], [6.804, 7.03, 24.131], [4.458, 7.426, 18.652], [10.98, 9.959, 15.456], [5.352, 6.952, 20.374], [6.886, 2.764, 15.704], [1.504, 8.621, 20.494], [4.143, 1.775, 23.027], [7.954, 1.782, 24.569], [8.276, 0.032, 22.752], [5.587, 3.763, 20.292], [7.951, 8.782, 24.565], [4.142, 5.278, 23.027], [5.581, 10.369, 20.43], [3.023, 7.026, 22.74], [9.394, 8.781, 23.045], [9.899, 3.262, 18.756], [10.388, 3.067, 12.544], [1.75, 1.861, 20.579], [5.55, 0.029, 22.546], [10.771, 1.773, 24.515], [10.802, 0.019, 22.56], [10.628, 7.116, 20.319], [8.455, 1.88, 19.046], [10.247, 8.498, 11.73], [6.13, 0.226, 17.239], [8.59, 10.451, 14.915], [6.722, 8.453, 20.179], [5.964, 0.788, 15.501], [10.611, 7.297, 16.304], [7.102, 1.807, 17.555], [9.836, 1.581, 16.782], [7.455, 9.378, 17.32], [6.402, 5.512, 19.544], [3.126, 3.322, 15.222], [5.457, 3.945, 15.517], [9.988, 3.491, 16.791], [5.761, 5.857, 17.072], [9.389, 5.207, 13.937], [8.876, 7.792, 13.995], [2.612, 9.975, 14.079]]}, "run_times": ["melt and quench of 2 cells with the learned potential PET-MAD, 64 runs (161 atoms): 2,061 to 5,702 s each on 4 vCPUs (AMD EPYC, Intel Xeon).", "r²SCAN relaxation, 128 runs (161 atoms): 118 to 1,322 s each on 16 vCPUs (AMD EPYC, Intel Xeon).", "HSE06 single point, 4 runs (161 atoms): 533 to 965 s each on 16 vCPUs (AMD EPYC, Intel Xeon)."]}